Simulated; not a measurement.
{"formula": "V5S4", "space_group": "I4/m", "property": "electric field gradients and quadrupole couplings", "method": {"name": "r²SCAN", "program": "dft", "known_error": "In our tests on 74 crystals, none a known magnet or with a U, 83 quadrupole couplings lay typically 10% from the measured ones, but small ones can be far off, and in four salts with nearly degenerate d orbitals Fe's Mössbauer splittings were mostly 1.6 to 3 times too large."}, "notes": ["The gradients are for atoms at rest. Vzz is the tensor's principal value of largest size. A coupling is the size of eQVzz/h, for the isotope's tabulated quadrupole moment Q (Stone, IAEA, INDC(NDS)-0833, 2021). A site's number counts its element's sites in the structure's order.", "The gradients are those of the magnetic state, whose order, uneven filling of the orbitals or slight distortion can give a site a gradient or an asymmetry that the structure's symmetry forbids. Where it makes a site's atoms differ, the largest is given. An NQR line leaves out the hyperfine field of that order, which would split it.", "The remaining notes are on the crystal's structure and ground state.", "r²SCAN can give a metal moments that are too large, or that the real one lacks, and can choose the wrong order."], "caution": "Some of these results are doubtful; see the notes after them.", "structure": {"cell": {"a": 9.061, "c": 3.248}, "sites": [["V", "2a", 0, 0, 0], ["V", "8h", 0.3017, 0.3798, 0], ["S", "8h", 0.0641, 0.2697, 0]], "relaxed_in": "r²SCAN", "starting_structure": "a measured one from the Crystallography Open Database"}, "values": {"sites": {"V1": {"Vzz_1e21_V_per_m2": -5.36, "asymmetry": 0.0, "Vzz_axis": "along c", "isotope": "51V", "quadrupole_coupling_size_MHz": 6.74, "highest_NQR_line_MHz": 1.45}, "V2": {"Vzz_1e21_V_per_m2": 3.57, "asymmetry": 0.75, "Vzz_axis": "along c", "isotope": "51V", "quadrupole_coupling_size_MHz": 4.49, "highest_NQR_line_MHz": 0.905}, "S": {"Vzz_1e21_V_per_m2": -1.61, "asymmetry": 0.66, "isotope": "33S", "quadrupole_coupling_size_MHz": 2.71, "highest_NQR_line_MHz": 1.45}}}, "ground_state": {"method": "r²SCAN", "program": "dft", "energy_above_hull_meV_per_atom": 96, "magnetic_order": "antiferromagnetic"}, "notes_on_the_results": {"notes": ["By Löwdin's projections, V1's d orbitals hold 4.06 electrons, and dxy + dx²−y² − (dxz + dyz)/2 − dz² is −0.16, with z along the axis of Vzz; V2's d orbitals hold 4.03 electrons, and dxy + dx²−y² − (dxz + dyz)/2 − dz² is +0.19, with z along the axis of Vzz. These counts move charge from anions to cations, so they compare only between sites with like neighbours, and to about 0.03 electron. A positive imbalance makes Vzz more positive, but uneven p orbitals, which aren't counted, often outweigh it.", "At S, a coarser mesh of k-points may change the gradient by up to a quarter, or by 0.04 × 10²¹ V/m² where it is small."]}, "run_times": {"this_property": ["r²SCAN single point with electric field gradients, 2 runs (18 atoms, spin-polarised): 24 s (324 k-points) and 81 s (700 k-points) on 16 vCPUs.", "r²SCAN single point (18 atoms, 324 k-points, spin-polarised): 87 s on 16 vCPUs (Intel Xeon).", "Together these used 51 vCPU-minutes."]}}